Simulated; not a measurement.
{"formula": "AgTiF6", "space_group": "C2/m", "property": "phonon spectrum", "method": {"name": "harmonic phonons by finite displacements in r²SCAN+rVV10", "program": "Our DFT code for the forces and phonopy 4.13 for the dynamical matrices, with our own scripts for the force constants, their interpolation and the sums", "known_error": "In our tests of r²SCAN, 11 of 136 crystals with a measured structure had an imaginary mode, and in 7 crystals whose lowest mode was at 20i to 73i cm⁻¹, VASP's lay within 9 cm⁻¹ of it. Those tests had phonopy's usual interpolation, and not this one, which hasn't been tested against measurement. It's least sure for the softest sound waves, which it can make too stiff or too soft, above all in layers, chains or molecules."}, "notes": ["The force constants are from frozen waves at 6 distinct wavevectors, on a superlattice that is at least 10 Å across.", "The LO–TO splitting is from Born charges and ε∞ found by perturbation theory in our DFT code with PBEsol+U, on the crystal as relaxed in PBEsol+U, with a U of 5 eV on Ag, so the longitudinal modes and the highest frequency are less sure than the rest.", "The optical frequencies at Γ are without the shift of the longitudinal modes.", "The zone's boundary is listed only where a wave doubles the cell.", "A negative frequency is an imaginary one.", "Wavevectors q are in the reciprocal axes of the conventional cell.", "The remaining notes are on the crystal's structure and ground state.", "Without a U, the gap in r²SCAN+rVV10 of a compound with moments on an open d shell can be several times too narrow.", "r²SCAN+rVV10 can choose the wrong magnetic order, or give one to a crystal that really has none."], "caution": "Some of these results are doubtful; see the notes after them.", "structure": {"cell": {"a": 8.528, "b": 5.664, "c": 5.111, "beta": 117.34}, "sites": [["Ag", "2a", 0, 0, 0], ["Ti", "2d", 0, 0.5, 0.5], ["F", "4i", 0.2787, 0, 0.474], ["F", "8j", 0.0759, 0.2642, 0.795]], "relaxed_in": "r²SCAN+rVV10", "starting_structure": "a calculated one from the Alexandria database"}, "values": {"has_imaginary_modes": true, "most_imaginary_frequency_cm-1": -48, "most_imaginary_at": "Γ", "highest_frequency_cm-1": 725, "optical_frequencies_at_gamma_cm-1": [-48, 112, 120, 160, 162, 168, 169, 172, 214, 251, 260, 298, 300, 347, 358, 413, 491, 497, 514, 604, 641], "highest_longitudinal_frequency_at_gamma_cm-1": 725, "frequencies_at_zone_boundary_cm-1": {"q = (1, 0, 0)": [-44, 15, 16, 66, 105, 129, 138, 150, 165, 170, 173, 249, 251, 260, 263, 294, 365, 386, 407, 503, 509, 559, 636, 661], "q = (1, 0, 1/2)": [49, 76, 77, 86, 103, 119, 132, 149, 152, 195, 196, 201, 244, 270, 290, 308, 328, 334, 421, 490, 513, 575, 643, 680], "q = (1/2, 1/2, 1/2)": [50, 69, 74, 97, 119, 122, 134, 151, 158, 159, 162, 223, 240, 275, 279, 299, 356, 385, 484, 496, 511, 564, 622, 635], "q = (0, 0, 1/2)": [53, 59, 76, 100, 110, 114, 121, 135, 168, 211, 215, 216, 246, 278, 279, 295, 298, 352, 438, 490, 522, 588, 643, 654], "q = (1/2, 1/2, 0)": [64, 74, 77, 89, 103, 126, 134, 136, 163, 193, 203, 226, 255, 257, 298, 307, 320, 322, 429, 492, 515, 570, 643, 687]}, "dispersion_cm-1": {"(ζ, 0, 0)": {"ζ = 0": [-48, 0, 0, 0, 112, 139, 160, 168, 169, 169, 188, 214, 251, 262, 298, 300, 347, 372, 413, 491, 497, 514, 641, 725], "ζ = 1/4*": [-49, -9, 19, 43, 118, 133, 150, 164, 167, 171, 186, 221, 251, 258, 294, 298, 351, 376, 411, 492, 496, 521, 641, 718], "ζ = 1/2*": [-48, -12, 25, 76, 121, 121, 148, 154, 158, 171, 179, 236, 249, 259, 280, 296, 358, 382, 408, 496, 499, 537, 639, 698], "ζ = 3/4*": [-45, 8, 20, 75, 110, 130, 138, 151, 161, 170, 173, 247, 249, 262, 266, 294, 364, 386, 407, 501, 505, 552, 637, 673], "ζ = 1": [-44, 15, 16, 66, 105, 129, 138, 150, 165, 170, 173, 249, 251, 260, 263, 294, 365, 386, 407, 503, 509, 559, 636, 661]}, "(0, ζ, 0)": {"ζ = 0": [-48, 0, 0, 0, 120, 131, 160, 162, 168, 172, 172, 237, 251, 260, 298, 300, 348, 358, 413, 497, 514, 604, 641, 687], "ζ = 1/4*": [-11, 35, 49, 69, 117, 132, 132, 156, 159, 188, 195, 233, 253, 258, 301, 303, 334, 334, 424, 492, 511, 612, 642, 676], "ζ = 1/2*": [35, 65, 79, 103, 108, 118, 129, 144, 164, 194, 199, 230, 256, 256, 295, 309, 317, 325, 431, 492, 502, 631, 636, 650], "ζ = 3/4*": [30, 37, 69, 70, 103, 136, 137, 147, 163, 176, 179, 241, 253, 259, 270, 297, 349, 360, 423, 495, 501, 596, 639, 652], "ζ = 1": [-44, 15, 16, 66, 105, 129, 138, 150, 165, 170, 173, 249, 251, 260, 263, 294, 365, 386, 407, 503, 509, 559, 636, 661]}, "(0, 0, ζ)": {"ζ = 0": [-48, 0, 0, 0, 112, 126, 160, 163, 168, 169, 196, 214, 251, 276, 298, 300, 347, 367, 413, 491, 514, 594, 641, 683], "ζ = 1/8*": [-40, 25, 26, 32, 110, 125, 155, 159, 166, 176, 201, 214, 250, 276, 298, 298, 338, 365, 419, 490, 515, 593, 641, 679], "ζ = 1/4*": [21, 44, 49, 60, 105, 121, 147, 149, 167, 188, 209, 214, 248, 276, 294, 299, 317, 360, 429, 489, 518, 591, 642, 669], "ζ = 3/8*": [49, 55, 69, 84, 105, 117, 134, 139, 168, 202, 214, 215, 246, 277, 286, 298, 299, 354, 436, 490, 521, 589, 642, 659], "ζ = 1/2": [53, 59, 76, 100, 110, 114, 121, 135, 168, 211, 215, 216, 246, 278, 279, 295, 298, 352, 438, 490, 522, 588, 643, 654]}}, "density_of_states": {"bin_width_cm-1": 40, "percent_of_modes": [3, 9, 10, 14, 9, 6, 8, 8, 5, 3, 2, 2, 8, 1, 3, 4, 4, 1, 0], "percent_imaginary": 0.6}, "mean_frequency_cm-1": null, "zero_point_energy_meV_per_atom": null, "vibrational_entropy_J_per_K_mol_atoms": null, "isochoric_heat_capacity_J_per_K_mol_atoms": null}, "ground_state": {"method": "r²SCAN+rVV10", "program": "our DFT code", "energy_above_hull_meV_per_atom": 13, "magnetic_order": "antiferromagnetic"}, "notes_on_the_results": {"notes": ["For the interpolation, each force constant, apart from the dipoles' part, which is summed by Ewald's method, is shared among its pair's periodic images, with weights that fall as the seventh power of their distance, and the shares are then adjusted to meet Born and Huang's conditions of rotational invariance and zero stress. That leaves the modes at the superlattice's own wavevectors as they were calculated.", "There are imaginary modes at 2 of the 6 wavevectors that were calculated. The lowest calculated mode is 48i cm⁻¹ at Γ. It has 100% of its kinetic energy on F. F moves furthest. So the crystal would distort at 0 K, unless zero-point motion prevents it. Heat can make such a structure stable, which harmonic phonons can't show.", "The sums over the modes don't count as values, since they need every mode to be real. With every imaginary mode, which is 0.6% of all, taken as a real one of the same size, the sums over the zone give a mean frequency of 276 cm⁻¹, a zero-point energy of 51.4 meV per atom, and at 298 K an entropy of 26.8 and a heat capacity of 20.8 J/(K·mol of atoms). The lowest gap in the spectrum runs from 386 to 405 cm⁻¹.", "The forces are those of its calculated antiferromagnetic order at 0 K.", "The dispersion's lines are in the reciprocal axes of the conventional cell, and run from Γ up to the wave that doubles the primitive cell. A point with * is interpolated, which is least sure for the lowest branches, and can make a real mode imaginary, or an imaginary one real. At ζ = 0 the longitudinal modes have their shift for that direction. A mode with * that lies below the lowest calculated one may be the interpolation's own error.", "The remaining notes are on the crystal's structure and ground state.", "Another structure of this formula, a measured one (COD 1509334) in space group P-1, lies 13 meV per atom below the crystal."]}, "run_times": {"this_property": ["Our DFT code, r²SCAN+rVV10 single point, 69 runs (spin-polarised): from 16 s (16 atoms, 96 k-points) to 2.0 min (32 atoms, 48 k-points) on 16 vCPUs, summing to 66 min.", "Our DFT code, PBEsol+U single point, 4 runs (16 atoms, spin-polarised): from 12 s (24 k-points, light settings) to 34 s (48 k-points) on 4 vCPUs (Intel Xeon), summing to 1.7 min.", "Our DFT code, PBEsol+U single point (16 atoms, 192 k-points, spin-polarised): 14 s on 16 vCPUs (Intel Xeon).", "Our DFT code, PBEsol+U search for the lowest filling of the orbitals, 2 runs (16 atoms, 15 k-points, spin-polarised, light settings): 11 to 16 s each on 4 vCPUs (Intel Xeon).", "Our DFT code, PBEsol+U relaxation, 2 runs (16 atoms, 48 k-points, spin-polarised): 8 s (10 steps) and 11 s (2 steps) on 16 vCPUs.", "Our DFT code, PBEsol+U single point with band energies, 2 runs (16 atoms, 192 k-points, spin-polarised): 24 s (bands at 71 k-points) and 35 s (bands at 74 k-points) on 16 vCPUs (Intel Xeon).", "Our DFT code, PBEsol+U DFPT permittivity and Born charges with their ground state (16 atoms, 64 k-points, further k-points of its own for the field's response, spin-polarised): 88 s on 16 vCPUs (Intel Xeon).", "phonopy, phonon spectrum and thermal properties from given force constants (8 atoms): 4 s on 4 vCPUs (AMD EPYC).", "phonopy, phonon spectrum and thermal properties from given force constants (8 atoms): 11 s on 1 vCPU (Intel Xeon).", "phonopy, phonon density of states from given force constants (8 atoms): 4 s on 1 vCPU (Intel Xeon).", "phonopy, phonon dispersion from given force constants (8 atoms): 1 s on 1 vCPU (Intel Xeon).", "Together these used 18 vCPU-hours."]}}